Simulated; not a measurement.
{"formula": "Fe6CoRh", "space_group": "P4/mmm", "property": "Bader charges", "method": {"name": "r²SCAN, with Bader's analysis of the density", "program": "our DFT code", "known_error": "In our tests on over 100 crystals, our DFT code's and VASP's mean charges of an element differed by 0.01 e in the median, and by about 0.3 e at most, in perchlorates, where our DFT code's match a calculation with all the electrons."}, "notes": ["Sites are numbered by element in the order of the structure's list, and are given only where an element's atoms differ by 0.05 e or more.", "A Bader charge is not an oxidation state: in a salt it's usually smaller, and in an alloy it also counts how the atoms share the space.", "Our own script averages the atoms' charges, and gives any maximum of the density on a bond between two like atoms of a non-metal or metalloid to those atoms.", "Electrons between the atoms, as in an electride, count as an atom's unless the density has a maximum there.", "The remaining notes are on the crystal's structure and ground state.", "r²SCAN puts the magnetic metals Cr, Fe and Co too low in energy beside many of their compounds, so one that has been made can seem unstable, most of all where that element is among its competing phases.", "r²SCAN can give a metal moments that are too large, or that the real one lacks, and can choose the wrong order."], "caution": "The crystal's structure or ground state is in some doubt; see the notes after the results.", "structure": {"cell": {"a": 4.081, "c": 5.785}, "sites": [["Fe", "1a", 0, 0, 0], ["Fe", "1d", 0.5, 0.5, 0.5], ["Fe", "4i", 0, 0.5, 0.2584], ["Co", "1b", 0, 0, 0.5], ["Rh", "1c", 0.5, 0.5, 0]], "relaxed_in": "r²SCAN", "starting_structure": "a calculated one from the Open Quantum Materials Database"}, "values": {"mean_charges_e": {"Fe": 0.19, "Co": -0.25, "Rh": -0.88}, "charges_of_unlike_sites_e": {"Fe1": 0.12, "Fe2": 0.0, "Fe3": 0.25}, "mean_basin_volumes_Å3": {"Fe": 11.3, "Co": 12.2, "Rh": 16.4}}, "ground_state": {"method": "r²SCAN", "program": "our DFT code", "energy_above_hull_meV_per_atom": 24, "magnetic_order": "ferromagnetic"}, "notes_on_the_results": {"notes": ["The remaining notes are on the crystal's structure and ground state.", "The ground state leaves out spin–orbit coupling, which is strong on Rh, and can change or remove the moments, and with them the order and any gap."]}, "run_times": {"this_property": ["Our DFT code, r²SCAN single point with Bader charges (8 atoms, 864 k-points, spin-polarised): 82 s on 4 vCPUs (AMD EPYC)."]}}